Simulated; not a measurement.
{"formula": "SrCuAs2O7", "space_group": "P2_1/c", "property": "orbital make-up of the electronic states", "method": {"name": "r²SCAN+U (U = 3 eV on Cu), with Löwdin's projections of the states", "program": "our DFT code", "known_error": "In our tests on eleven compounds of Cr to Ni, VASP's U, which acts on other orbitals than our DFT code's, gave the d states 1 to 9 points more of the valence edge, in one made the lowest empty state another band's, and moved the d states' centre up by up to 0.4 eV and the anion's p down by up to 0.6 in the five where those were compared, while another choice of orbitals often changes a share by 10 to 60% of itself."}, "notes": ["Our DFT code projects the states on free atoms' orbitals, made orthogonal by Löwdin's method, and our own script averages over energy, so counts and shares are approximate.", "A shell's centre is the mean energy of the middle 80% of its filled states, over all its element's atoms, and its marks are the means around their 10% and 90% points. Its count includes its share of the bonds, so a formally empty shell has one too.", "What a shell has below the lowest energy that is counted, as in the 2s bands of N, O and F, is left out, so its count can be short.", "Energies are from the valence-band top, and states are counted down to −12 eV, or −17 for As 4s. A shell may have gaps between its marks, so its centre is a mean and needn't be a level. Weight in a distant band can pull a mark far out, and the centre too.", "The U lowers the filled states of the shell that it acts on and raises the empty ones, so these figures depend on its size.", "The shares of the highest filled and the lowest empty state are means over any states that are degenerate with them. Those within 0.3 eV can differ, since a flatter band nearby can outweigh that state.", "The rest of the states lies in shells that aren't named, such as most elements' outer s, or in no orbital, as between the atoms. Most metals' empty p shells aren't projected on, so their neighbours' counts and shares take in part of that weight.", "The empty d shell of Sr is projected on for the shares, and not for the counts.", "The d shell of Sr is wide enough to take in part of the neighbours' states, so its weight in the filled states can be too high.", "The remaining notes are on the crystal's structure and ground state.", "In our tests on ten oxides and oxychlorides of divalent Cu, the gap in r²SCAN with a U missed measured ones by 0.4 eV on average, and was from 1.0 too narrow to 0.4 too wide.", "r²SCAN+U can choose the wrong magnetic order, or give one to a crystal that really has none."], "caution": "The crystal's structure or ground state is in some doubt; see the notes after the results.", "structure": {"cell": {"a": 5.585, "b": 8.295, "c": 13.87, "beta": 111.88}, "sites": [["Sr", "4e", 0.0057, 0.1617, 0.2162], ["Cu", "4e", 0.3183, 0.6397, 0.6181], ["As", "4e", 0.3319, 0.187, 0.0066], ["As", "4e", 0.4053, 0.0293, 0.6574], ["O", "4e", 0.0975, 0.1628, 0.8917], ["O", "4e", 0.1599, 0.0509, 0.6959], ["O", "4e", 0.2779, 0.0961, 0.1059], ["O", "4e", 0.3147, 0.1055, 0.5316], ["O", "4e", 0.3259, 0.6264, 0.7655], ["O", "4e", 0.3593, 0.651, 0.4814], ["O", "4e", 0.4965, 0.1599, 0.3474]], "relaxed_in": "r²SCAN+U (U = 3 eV on Cu)", "starting_structure": "a calculated one from the Materials Project"}, "values": {"filled_shells": {"Cu 3d": {"electrons_per_atom": 9.2, "centre_eV": -2.92, "lower_mark_eV": -5.0, "upper_mark_eV": -0.9}, "As 4s": {"electrons_per_atom": 0.5, "centre_eV": -8.59, "lower_mark_eV": -9.6, "upper_mark_eV": -6.1}, "As 4p": {"electrons_per_atom": 1.2, "centre_eV": -4.75, "lower_mark_eV": -6.7, "upper_mark_eV": -2.3}, "O 2p": {"electrons_per_atom": 5.0, "centre_eV": -2.44, "lower_mark_eV": -6.0, "upper_mark_eV": -0.6}}, "shares_within_0.3_eV_of_the_valence_band_top_percent": {"O 2p": 75, "Cu 3d": 20, "As 4p": 1, "Sr 4d": 1, "the rest": 3}, "shares_within_0.3_eV_of_the_conduction_band_bottom_percent": {"Cu 3d": 68, "O 2p": 24, "As 4p": 1, "Sr 4d": 1, "the rest": 5}, "shares_of_the_highest_filled_state_percent": {"O 2p": 76, "Cu 3d": 20, "the rest": 3}, "shares_of_the_lowest_empty_state_percent": {"Cu 3d": 69, "O 2p": 23, "Sr 4d": 1, "As 4p": 1, "the rest": 5}}, "ground_state": {"method": "r²SCAN+U", "program": "our DFT code", "energy_above_hull_meV_per_atom": 0, "magnetic_order": "antiferromagnetic"}, "notes_on_the_results": {"notes": ["The remaining notes are on the crystal's structure and ground state.", "The electrons with a U may settle in several states, and this is the lowest that a search found in this cell."]}, "run_times": {"this_property": ["Our DFT code, r²SCAN+U single point with density of states, 2 runs (44 atoms, 45 k-points, 350-point k-mesh for the density of states, spin-polarised): 11 min each on 16 vCPUs (AMD EPYC).", "Of these, the runs added for the analysis of the shells (methods run: r²SCAN+U) used 2.9 vCPU-hours.", "Of these, the runs added for the analysis of the band edges (methods run: r²SCAN+U) used 2.9 vCPU-hours.", "A calculation may also rest on runs that weren't added for it."]}}